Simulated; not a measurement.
{"formula": "Cd(BH4)2", "space_group": "P4_2nm", "property": "spin–orbit splittings at the band edges", "method": {"name": "r²SCAN with spin–orbit coupling", "program": "dft", "known_error": "In our tests on 11 semiconductors with no atom heavier than tellurium, r²SCAN's split-off energies were typically 5% under the measured ones (in Carrier and Wei, arXiv:cond-mat/0403409), while its gaps are usually too narrow, and its spin splittings have had only one test against measurement (Sakano et al., arXiv:1205.3005)."}, "notes": ["The bands, and so the gap, were made self-consistent with spin–orbit coupling, with no atom moved.", "The remaining notes are on the crystal's structure and ground state.", "The gap in r²SCAN is typically 20 to 30% too narrow, by our tests."], "values": {"r²SCAN_gap_without_the_coupling_eV": 4.3, "r²SCAN_gap_with_the_coupling_eV": 4.29, "valence_top_at": "Γ", "conduction_bottom_at": "Γ", "valence_spin_splitting_meV": 0, "valence_spin_splitting_coefficient_α_eV_Å": "under 0.05", "conduction_spin_splitting_meV": 0, "conduction_spin_splitting_coefficient_α_eV_Å": "under 0.05"}, "structure": {"cell": {"a": 6.014, "c": 5.771}, "sites": [["Cd", "2a", 0, 0, 0], ["B", "4c", 0.2291, 0.2291, 0.2683], ["H", "4c", 0.2042, 0.2042, 0.4733], ["H", "4c", 0.3669, 0.3669, 0.2016], ["H", "8d", 0.054, 0.3017, 0.1892]], "relaxed_in": "r²SCAN", "starting_structure": "a calculated one from the Materials Project"}, "ground_state": {"method": "r²SCAN", "program": "dft", "energy_above_hull_meV_per_atom": 34, "magnetic_order": "none"}, "notes_on_the_results": {"notes": ["Without the coupling, the valence edge at Γ has three levels within 106 meV. With it, the second pair of levels there lies 16 meV lower than the first, and the third 116 meV lower. The closest fit to one threefold level has a split-off energy of 22 meV. That doesn't count as a value, since unrelated levels can fit so small an energy by chance.", "Without the coupling, the conduction edge isn't a threefold level that lies clear of the other bands, so it gets no split-off energy.", "Spins at the valence edge: the band's two branches lie within 1 meV of each other. Near Γ they have no splitting that is linear in k, or one with a coefficient under 0.05 eV Å. The fit gives about 0.015, which is too small to be resolved here.", "Spins at the conduction edge: the band's two branches lie within 1 meV of each other. Near Γ they have no splitting that is linear in k, or one with a coefficient under 0.05 eV Å. The fit gives about 0.011, which is too small to be resolved here."]}, "run_times": {"this_property": ["r²SCAN+SOC single point with band energies (22 atoms, 48 k-points, with a search for the band edges over many further k-points): 21 s on 16 vCPUs (AMD EPYC)."]}}